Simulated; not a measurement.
{"property": "XPS core-level shifts at a defect", "host": "zircon, ZrSiO₄", "formula": "ZrSiO4", "space_group": "I4_1/amd", "defect": "F on a site of O next to La on a site of Zr", "symbol": "F_O–La_Zr(0)", "charge": 0, "series": ["Core-level shifts of F in zircon, ZrSiO₄", "Core-level shifts of the host's atoms around a guest on a site of O next to La on a site of Zr in zircon, ZrSiO₄"], "method": "Every value is calculated by DFT, and not measured, in the plane-wave PAW program VASP 6.6.1. The cell has 180 sites, on a lattice from r²SCAN in our DFT code, with one mean-value k-point, a cutoff of 410 eV and the PAW files F, La, O, Si_GW and Zr_sv. The start is the lowest state of this charge in an earlier search of many sites, shapes and spins, in r²SCAN and HSE06. Its relaxation is in the meta-GGA r²SCAN, as a closed shell. That state's bonds, charges and core levels are used to choose at most three atoms, within 5.5 Å of the defect. On that structure, r²SCAN, the screened hybrid HSE06 and the GGA PBEsol give each one's binding energy as the difference of two total energies (ΔSCF), without and with a whole core hole. Its electron leaves the cell, the valence electrons relax, and the atoms and the other core electrons are held. The hole has no spin, and there is no spin–orbit coupling. Such an energy holds a constant of the PAW file, so only its shift is given, from a reference in the same supercell. Our own code aligns each cell with the perfect one by its far atoms' core levels, and takes out the potential of a charged defect's images, as Kumagai and Oba's point charges (Phys. Rev. B 89, 195205) in the crystal's calculated static permittivity. Bader charges are from critic2, with the smooth valence density summed in the whole density's basins, so they can differ from all-electron ones. The warm-ups start from neutral atoms' density, which in a charged cell draws a harmless warning from VASP's mixer (BRMIX).", "definitions": "A positive shift is to a higher binding energy. It's that between two peaks of one sample, with one Fermi level, in the limit of few defects. A defect that moves the Fermi level also moves all the peaks together, which isn't counted. A charged defect's own potential is counted, with no screening by free carriers or by a nearby defect of the other sign. The initial-state part is from the Kohn–Sham core level in the ground state, and the screening part is the rest, which is negative where the electrons screen the hole better than at the reference. The final state is the one that an SCF with a closed shell reached, and there are no satellites, widths or intensities. Few atoms lie beside a dilute defect, so a shift doesn't show that its peak could be seen. A small v is a vacancy.", "lab_check": "This method missed its lab check, whose mark was a mean miss of 25%. On 36 shifts of a host's atom with one or two known bonds changed, r²SCAN's mean miss was 0.63 eV, or 56% of the measured shifts' mean size (59% in HSE06 and 52% in PBEsol). Of the 34 that were measured at 0.3 eV or more, it gave 33 the right sign and 1 almost no shift, but it gave the smaller shift of Si–H in silicon the wrong sign. All are lines of O, C, Si, Ge or As, so no metal's line was checked, and none was measured at a lone defect in a bulk crystal. They are of the same bond at a surface, at an interface or in a film, where its strain, screening and charge differ. Our shift was too large in 13 of the 14 where our defect was charged (mostly O–H), and too small in 15 of the 22 where it was neutral. On 6 shifts between two forms of a guest, mostly in heavily doped or implanted samples, r²SCAN's mean miss was 2.55 eV (89%), with every sign right. Most of that miss is from two shifts in SiO₂ between forms of opposite charge, which it made about 2.5 times too large.", "known_error": "In our tests in r²SCAN, a cell about twice as large moved 35 shifts at 16 charged defects by a mean 0.02 eV (1.5% of their mean size) and at most 0.08, and 12 shifts at 6 neutral ones by a mean 0.04 eV (6%) and at most 0.15, at a deep defect in silicon. A cutoff of 600 eV with harder PAW files for the light elements moved 20 shifts by a mean 0.01 eV (0.7%). Like atoms' core levels in the perfect cells differ by up to 0.04 eV, and mostly by under 0.01, so a shift of under 0.1 eV means little. Searching 61 defects again, with three times the random moves, found a lower state at 7 of their 183 stable charges (4%).", "notes": ["La's own line isn't given, as charge that falls into its 4f shell splits that line.", "In our tests on a few gas molecules, the frozen core of this PAW file for Si made Si 2p shifts about 10% larger than all-electron ΔSCF's in PySCF with bonds to F or Cl, and about 20% with bonds to O."], "lines": [{"line": "F 1s", "atom": "F1", "which": "the defect's own F", "neighbours_in_r²SCAN": "1 Si at 1.65 Å, 1 La at 2.41 Å and 1 Zr at 2.46 Å", "Bader_charge_in_r²SCAN_e": -0.87, "against": "the line of F_O(+1) in the same crystal", "shift_eV": {"r²SCAN": -0.33, "HSE06": -0.33, "PBEsol": -0.31}, "agreement_between_methods": "The three methods agree on the sign. They span 0.02 eV, or 6% of their mean size.", "parts_in_r²SCAN_eV": {"initial_state": -0.42, "screening": 0.09}, "alignment_and_images_included_in_r²SCAN_eV": -0.2, "reference_sites_in_r²SCAN": [{"neighbours": "1 Si at 1.68 Å and 2 Zr at 2.31 to 2.53 Å", "Bader_charge_e": -0.87}]}, {"line": "O 1s", "atom": "O6", "which": "the O whose bonds the defect changes most, or one of several such, which is on or near a site of its own, 2.3 Å from the nearest part of the defect", "neighbours_in_r²SCAN": "1 Si at 1.60 Å, 1 Zr at 2.17 Å and 1 La at 2.31 Å", "Bader_charge_in_r²SCAN_e": -1.49, "against": "the line of O in the perfect crystal", "shift_eV": {"r²SCAN": -0.38, "HSE06": -0.39, "PBEsol": -0.36}, "agreement_between_methods": "The three methods agree on the sign. They span 0.03 eV, or 8% of their mean size.", "parts_in_r²SCAN_eV": {"initial_state": -0.47, "screening": 0.09}, "alignment_and_images_included_in_r²SCAN_eV": 0.06, "reference_sites_in_r²SCAN": [{"neighbours": "1 Si at 1.62 Å and 2 Zr at 2.13 to 2.28 Å", "Bader_charge_e": -1.48}]}, {"line": "Si 2p", "atom": "Si3", "which": "the Si whose bonds the defect changes most, or one of several such, which is on or near a site of its own, 1.7 Å from the nearest part of the defect", "neighbours_in_r²SCAN": "3 O at 1.59 Å and 1 F at 1.65 Å", "Bader_charge_in_r²SCAN_e": 3.19, "against": "the line of Si in the perfect crystal", "shift_eV": {"r²SCAN": 0.94, "HSE06": 0.97, "PBEsol": 0.88}, "agreement_between_methods": "The three methods agree on the sign. They span 0.09 eV, or 10% of their mean size.", "parts_in_r²SCAN_eV": {"initial_state": 0.8, "screening": 0.14}, "alignment_and_images_included_in_r²SCAN_eV": 0.06, "reference_sites_in_r²SCAN": [{"neighbours": "4 O at 1.62 Å", "Bader_charge_e": 3.19}]}], "structure_in_r²SCAN": {"shape": "One F lies on a 3-fold site of O, with 1 Si at 1.65 Å, 1 La at 2.41 Å and 1 Zr at 2.46 Å. One La lies on an 8-fold site of Zr, with 7 O at 2.26 to 2.48 Å and 1 F at 2.41 Å. Those two atoms are 2.41 Å apart.", "largest_force_eV_per_Å": 0.03, "triplet_above_the_closed_shell_at_this_structure_and_k_point_eV": 5.33, "nearest_and_most_shifted_atoms": {"columns": "atom, x, y and z (Å from the defect's middle), Bader charge (e), and initial-state shift (eV; F 1s, O 1s, Si 2p and Zr 3d) from its own site in the perfect crystal, or for one of the defect's own atoms from its reference", "rows": ["F1 1.173 -0.005 -0.280 -0.87 -0.42", "La2 -1.173 0.005 0.280 +2.23 –", "Si3 2.466 -0.001 -1.306 +3.19 +0.80", "O4 -3.400 0.005 -0.089 -1.49 -0.38", "O5 -1.061 -2.271 0.663 -1.49 -0.46", "O6 -1.043 2.281 0.667 -1.49 -0.47", "O7 3.513 0.003 -0.110 -1.50 +0.36", "O8 -2.375 0.005 2.384 -1.50 -0.32", "O9 -1.064 1.293 -1.805 -1.50 -0.33", "O10 -1.064 -1.286 -1.805 -1.50 -0.33", "Zr11 2.302 0.001 1.901 +2.75 +0.27", "O12 0.224 0.005 2.329 -1.50 -0.16", "O13 2.296 1.230 -2.301 -1.49 +0.29", "O14 2.303 -1.231 -2.306 -1.49 +0.31", "O15 2.191 -2.043 1.341 -1.49 +0.19", "O16 2.196 2.047 1.339 -1.49 +0.20"]}, "references": {"F_O(+1)": "One F lies on a 3-fold site of O, with 1 Si at 1.68 Å and 2 Zr at 2.31 to 2.53 Å."}, "primitive_cell_Å": ["3.3114 3.3114 2.9940", "-3.3114 -3.3114 2.9940", "3.3114 -3.3114 -2.9940"], "supercell_matrix": [[-3, -2, -2], [2, 0, -1], [0, -1, 2]], "nearest_image_Å": 13.8}, "run_times": ["r²SCAN relaxation in VASP, with core levels and a triplet's single point, 2 runs (180 atoms): 1,734 to 1,967 s each on 16 vCPUs (AMD EPYC, Intel Xeon).", "r²SCAN relaxation of the perfect cell in VASP, with core levels (180 atoms): 726 s on 16 vCPUs (AMD EPYC).", "r²SCAN single point in VASP, and its Bader charges in critic2, 3 runs (180 atoms): 317 to 434 s each on 16 vCPUs (AMD EPYC, Intel Xeon).", "r²SCAN single points without a core hole and with each, in VASP, from a semilocal warm-up, 4 runs (180 atoms): 454 to 1,081 s each on 16 vCPUs (AMD EPYC).", "HSE06 single point without a core hole, in VASP, from a semilocal warm-up, 3 runs (180 atoms): 1,585 to 2,299 s each on 16 vCPUs (AMD EPYC, Intel Xeon).", "HSE06 single point with a core hole, in VASP, from a semilocal warm-up, 6 runs (180 atoms): 1,510 to 2,727 s each on 16 vCPUs (AMD EPYC, Intel Xeon).", "PBEsol single points without a core hole and with each, in VASP, from a semilocal warm-up, 4 runs (180 atoms): 409 to 511 s each on 16 vCPUs (AMD EPYC, Intel Xeon).", "PBEsol single point without a core hole, in VASP, from a semilocal warm-up (180 atoms): 254 s on 16 vCPUs (AMD EPYC)."]}